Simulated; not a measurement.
{"formula": "CoNbTe2", "space_group": "Cmce", "property": "electric field gradients and quadrupole couplings", "method": {"name": "r²SCAN+rVV10", "program": "dft", "known_error": "In our tests on 74 crystals, none a known magnet or with a U, 83 quadrupole couplings lay typically 10% from the measured ones, but small ones can be far off, and in four salts with nearly degenerate d orbitals Fe's Mössbauer splittings were mostly 1.6 to 3 times too large."}, "notes": ["The gradients are for atoms at rest. Vzz is the tensor's principal value of largest size. A coupling is the size of eQVzz/h, for the isotope's tabulated quadrupole moment Q (Stone, IAEA, INDC(NDS)-0833, 2021). A site's number counts its element's sites in the structure's order.", "Spin–orbit coupling is left out, which can move the gradients at and beside Te. In our tests it moved some heavy elements' by next to nothing, and Bi's in Bi₂Se₃ by over half.", "The gradients are those of the magnetic state, whose order, uneven filling of the orbitals or slight distortion can give a site a gradient or an asymmetry that the structure's symmetry forbids. Where it makes a site's atoms differ, the largest is given. An NQR line leaves out the hyperfine field of that order, which would split it.", "The remaining notes are on the crystal's structure and ground state.", "A measured crystal that otherwise matches it is reported with a distortion to a lower symmetry, which the calculated one lacks.", "r²SCAN+rVV10 can give a metal moments that are too large, or that the real one lacks, and can choose the wrong order."], "caution": "Some of these results are doubtful; see the notes after them.", "values": {"sites": {"Co": {"Vzz_1e21_V_per_m2": -4.61, "asymmetry": 0.99, "isotope": "59Co", "quadrupole_coupling_size_MHz": 46.9, "highest_NQR_line_MHz": 8.97}, "Nb": {"Vzz_1e21_V_per_m2": 8.59, "asymmetry": 0.22, "Vzz_axis": "at 86° to its shortest bond (to Co)", "isotope": "93Nb", "quadrupole_coupling_size_MHz": 66.5, "highest_NQR_line_MHz": 11.0}, "Te1": {"Vzz_1e21_V_per_m2": 14.2, "asymmetry": 0.11}, "Te2": {"Vzz_1e21_V_per_m2": 16.1, "asymmetry": 0.73}}}, "structure": {"cell": {"a": 7.863, "b": 14.681, "c": 6.292}, "sites": [["Co", "8f", 0, 0.0576, 0.1473], ["Nb", "8d", 0.2916, 0, 0], ["Te", "8e", 0.25, 0.1598, 0.25], ["Te", "8f", 0, 0.1106, 0.7544]], "relaxed_in": "r²SCAN+rVV10", "starting_structure": "a calculated one from the Materials Project"}, "ground_state": {"method": "r²SCAN+rVV10", "program": "dft", "energy_above_hull_meV_per_atom": 78, "magnetic_order": "antiferromagnetic"}, "notes_on_the_results": {"notes": ["By Löwdin's projections, Nb's d orbitals hold 4.42 electrons, and dxy + dx²−y² − (dxz + dyz)/2 − dz² is +0.16, with z along the axis of Vzz. These counts move charge from anions to cations, so they compare only between sites with like neighbours, and to about 0.03 electron. A positive imbalance makes Vzz more positive, but uneven p orbitals, which aren't counted, often outweigh it.", "At Co, Te1 and Te2, a coarser mesh of k-points may change the gradient by up to a quarter, or by 0.04 × 10²¹ V/m² where it is small.", "Where the asymmetry is near 1, Vzz's sign and axis say little.", "The remaining notes are on the crystal's structure and ground state.", "The crystal lies 78 meV per atom above another structure of this formula, one built by analogy with a form of CoTaTe₂, in space group P3m1."]}, "run_times": {"this_property": ["r²SCAN+rVV10 single point with electric field gradients, 2 runs (16 atoms, spin-polarised): 2.3 min (280 k-points) and 2.9 min (504 k-points) on 16 vCPUs (AMD EPYC).", "r²SCAN+rVV10 single point (16 atoms, 280 k-points, spin-polarised): 2.2 min on 16 vCPUs (AMD EPYC).", "Together these used 2.0 vCPU-hours."]}}